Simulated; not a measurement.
{"formula": "CuMgGe2O6", "space_group": "C2/c", "property": "a calculation that gave no result", "of": {"calculation": "magnetocrystalline anisotropy", "settings": {"functional": "r2SCAN", "self-consistent": false}}, "method": {"name": "magnetocrystalline anisotropy, for the crystal as relaxed in r²SCAN+U (U = 3 eV on Cu)", "program": "dft"}, "notes": ["The remaining notes are on the crystal's structure and ground state.", "In our tests on ten oxides and oxychlorides of divalent Cu, the gap in r²SCAN with a U missed measured ones by 0.4 eV on average, and was from 1.0 too narrow to 0.4 too wide.", "r²SCAN+U can choose the wrong magnetic order, or give one to a crystal that really has none."], "structure": {"cell": {"a": 9.739, "b": 9.028, "c": 5.152, "beta": 103.59}, "sites": [["Cu", "4e", 0, 0.2331, 0.25], ["Mg", "4e", 0, 0.5921, 0.25], ["Ge", "8f", 0.1991, 0.0931, 0.7721], ["O", "8f", 0.1151, 0.2464, 0.6077], ["O", "8f", 0.1175, 0.4131, 0.1338], ["O", "8f", 0.1392, 0.0669, 0.0722]], "relaxed_in": "r²SCAN+U (U = 3 eV on Cu)", "starting_structure": "a calculated one from the Alexandria database"}, "ground_state": {"method": "r²SCAN+U", "program": "dft", "energy_above_hull_meV_per_atom": 19, "magnetic_order": "antiferromagnetic"}, "notes_on_the_results": {"notes": ["The anisotropy is not settled, since second variation couldn't be solved, and self-consistent runs alone aren't made for an order of so low a symmetry. The finest k-mesh has 54 points, with a smearing of 0.05 eV."]}, "run_times": {"this_calculation": ["r²SCAN single point with force-theorem magnetic anisotropy, stopped by an error (20 atoms, 54 k-points, spin-polarised): 53 s on 16 vCPUs (AMD EPYC).", "r²SCAN single point (20 atoms, 54 k-points, spin-polarised): 63 s on 4 vCPUs (AMD EPYC).", "pymatgen, Ewald sums of magnetic dipoles: 1 s on 4 vCPUs (AMD EPYC).", "Together these used 18 vCPU-minutes."]}}